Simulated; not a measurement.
{"material": "amorphous Al₄₉B₃₉Si₁₂ oxynitride with 35% N", "nominal_atomic_percent": {"Al": 21.05, "B": 16.76, "N": 19.96, "O": 37.07, "Si": 5.16}, "how_its_cells_were_made": "The learned potential PET-MAD-S 1.6 cooled 6 melts of about 99 atoms (starting temperature 3500 to 3800 K) at 97 to 100 K/ps, with its pressure corrected to DFT's, to 45% of their starting temperature, and then to 300 K in a few ps. VASP, in r²SCAN+rVV10 without spin, then relaxed each glass's atoms and volume at 0 K. Springs kept the hot anions from pairing. So fast a quench leaves more disorder than a real glass has, and the composition may really crystallise or unmix.", "caution": "Some of these results are doubtful; see the notes after them.", "cell": "Number 5 of 6. One cell's values scatter about the glass's.", "atoms_in_the_cell": {"Al": 21, "B": 17, "N": 20, "O": 37, "Si": 5}, "structure": {"method": "A learned potential's quench, last relaxed in r²SCAN+rVV10 by our DFT code.", "cubic_cell_side_angstrom": 10.129, "positions_angstrom": {"Al": [[8.57, 6.8, 3.06], [5.78, 6.18, 3.25], [9.7, 3.56, 5.99], [6.43, 4.59, 9.14], [9.82, 9.81, 3.64], [2.02, 3.6, 7.29], [1.65, 9.05, 0.17], [2.92, 4.2, 2.31], [4.68, 7.12, 8.89], [4.11, 7.29, 5.59], [4.06, 4.31, 5.03], [1.06, 7.72, 5.5], [5.23, 1.38, 5.77], [5.37, 9.03, 3.42], [2.7, 9.9, 5.05], [5.51, 1.78, 3.2], [9.11, 1.55, 1.34], [8.19, 3.64, 3.29], [6.97, 9.15, 9.8], [1.33, 2.88, 4.01], [0.07, 5.31, 8.28]], "B": [[4.74, 2.76, 0.66], [0.92, 6.34, 1.38], [8.58, 6.55, 0.35], [9.12, 6.29, 5.7], [6.93, 7.52, 5.15], [9.82, 0.61, 8.88], [9.04, 4.59, 0.85], [7.68, 1.22, 4.72], [4.78, 7.62, 0.98], [6.08, 1.72, 8.98], [2.74, 5.88, 6.95], [3.16, 1.43, 7.49], [2.77, 8.29, 7.64], [7.21, 2.68, 6.99], [10.0, 3.02, 9.21], [8.44, 8.83, 1.45], [4.71, 5.2, 0.94]], "N": [[7.79, 6.67, 5.93], [6.21, 6.24, 8.35], [6.54, 2.92, 8.23], [9.81, 1.76, 9.75], [0.09, 9.43, 9.29], [6.85, 7.76, 3.8], [5.1, 8.73, 10.13], [5.02, 1.61, 9.98], [3.61, 7.08, 7.41], [4.11, 2.54, 2.0], [7.06, 1.33, 6.22], [2.79, 0.19, 1.05], [5.11, 4.07, 0.2], [3.69, 0.79, 6.48], [9.53, 5.97, 1.46], [6.73, 0.5, 8.74], [7.34, 2.06, 3.58], [4.38, 6.43, 0.36], [7.88, 7.81, 0.62], [7.85, 8.61, 7.91]], "O": [[1.25, 2.87, 5.84], [0.04, 0.95, 2.56], [5.34, 0.17, 2.08], [3.86, 8.63, 4.47], [1.24, 7.61, 1.03], [9.74, 3.57, 4.18], [2.29, 6.42, 5.63], [1.09, 9.14, 4.44], [7.85, 5.21, 0.13], [8.59, 0.21, 4.77], [4.96, 7.66, 2.32], [4.99, 2.86, 4.82], [2.65, 4.11, 4.03], [9.41, 6.72, 9.08], [9.98, 4.26, 9.87], [4.87, 5.88, 4.78], [1.78, 5.35, 7.93], [2.21, 8.87, 6.53], [0.04, 7.74, 6.93], [8.0, 3.53, 6.34], [5.47, 0.39, 4.39], [4.62, 5.09, 2.35], [8.72, 3.38, 1.58], [2.61, 2.25, 8.3], [9.75, 6.73, 4.53], [5.92, 7.97, 6.13], [0.18, 3.39, 7.89], [7.43, 5.29, 3.21], [9.15, 8.52, 2.59], [8.06, 10.12, 1.07], [9.27, 0.74, 7.58], [2.67, 8.71, 8.9], [3.45, 4.55, 6.67], [1.65, 2.8, 2.15], [1.84, 5.39, 1.64], [2.5, 1.18, 3.83], [9.75, 5.32, 6.49]], "Si": [[4.5, 0.13, 0.64], [7.72, 0.22, 7.43], [9.52, 8.22, 8.31], [2.65, 1.48, 2.17], [6.96, 7.23, 7.29]]}}, "density": {"method": "The volume that VASP's r²SCAN+rVV10 gave after the learned potential's quench.", "known_error": "It was 4% from the measured density (root mean square) in 45 oxide glasses and dense films.", "g_per_cm3": 2.82}, "thermal_conductivity": {"method": "Calculated by the harmonic theory of Allen and Feldman, in r²SCAN+rVV10 without spin, by our plane-wave PAW DFT code. That relaxed the cell's atoms again at its volume, to 0.003 eV/Å, and found its force constants by perturbation theory, at 500 eV and Γ. They were interpolated to 4×4×4 wavevectors, with the long-ranged forces of the Born charges. A mode's diffusivity sums its couplings to the others by the heat flux, and we gave that sum's delta function a Gaussian's standard deviation of 1.8 meV, which is four spacings of the lower half of the modes. The modes have Bose–Einstein statistics, and the structure is frozen at every temperature. Anharmonicity, the long free paths of sound waves, any electrons' heat and a film's interfaces are left out.", "known_error": "It usually reads low, and it failed its check on films. For about 55 bulk oxide glasses at room temperature, it gave a median 0.8 of the measured value, and 0.65 to 1.1 for eight in ten. About a quarter of those were measured as diffusivities, which we multiplied by our own heat capacities. For 19 oxide and nitride films the median was 0.8 too, but that range was 0.5 to 1.6, and it predicted the changes between one laboratory's films no better than assuming none. In–Zn and In–Ga–Zn oxides read 0.45 to 0.75, and no oxide of Hf or Zr could be checked. Other temperatures are nearly unchecked, and the cold values can be much lower still, as Si₃N₄'s was at 100 K.", "at_300_k_w_per_m_k": 1.19, "along_x_y_and_z_at_300_k_w_per_m_k": [1.02, 1.44, 1.12], "by_temperature_w_per_m_k": {"100 K": 0.461, "150 K": 0.726, "200 K": 0.929, "250 K": 1.08, "300 K": 1.19, "400 K": 1.34, "500 K": 1.43, "600 K": 1.49}}, "dielectric_response": {"method": "Perturbation theory in r²SCAN+rVV10 by our DFT code, on a shifted 2×2×2 mesh, with the ions' part from the harmonic modes at Γ. One soft mode can dominate that part in a cell.", "known_error": "These weren't themselves checked against measurements. In 356 oxide cells both constants were a median 2% above those of a method in VASP, whose static constant erred by about 25% against measured oxides. That one was 1.6 to 1.8 times too high for five of nine films with much La or Zr, and only 0.4 to 0.6 of the four highest measured constants, those of Nb₂O₅, SrTa₂O₆, LaLuO₃ and a bismuth borate.", "electronic_dielectric_constant": 3.12, "static_dielectric_constant": 7.35, "mean_born_charges_e": {"Al": 2.85, "B": 2.06, "N": -2.09, "O": -1.85, "Si": 3.06}}, "notes_on_the_results": {"caution": ["In this cell, as last relaxed in r²SCAN+rVV10 by our DFT code, boron has only two neighbours within 2 Å at 1 of 17 sites. The learned potential's fast quench often leaves such atoms, which a real glass needn't have. In r²SCAN+rVV10, cells with them typically have a harmonic mode at 1,800 to 2,100 cm⁻¹, which cells without them lack."]}, "run_times": ["r²SCAN+rVV10 relaxation, perturbation theory with a field and Allen–Feldman sums in our DFT code (100 atoms): 307 s on 16 vCPUs (AMD EPYC)."]}